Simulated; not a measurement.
{"formula": "Cu3SbSe4", "space_group": "I-42m", "property": "the band gap in LAK, TASK, mTASK or HLE17, semilocal stand-ins for a hybrid", "method": {"name": "a meta-GGA made for gaps, starting from the crystal as relaxed in r²SCAN", "program": "VASP 6.6.1", "settings": {"functional": "mTASK"}, "run_in": "mTASK", "in_general": "Each meta-GGA is self-consistent on the ground state's structure and magnetic order, without spin–orbit coupling. In our tests against measured gaps, mean errors for s–p semiconductors and wide-gap insulators were: TASK +0.1 and −0.5 eV, mTASK +0.4 and +0.5, LAK −0.2 and −2.4, HLE17 −0.3 and −1.7, and r²SCAN −0.6 and −2.5. All were low for oxides with empty d shells, and TASK averaged −0.7 in oxides and fluorides. VASP gives the levels, and our own scripts find the band edges. Any check in GPAW calls Libxc through a wrapper of our own for LAK and HLE17, and makes some of its PAW files afresh."}, "structure": {"cell": {"a": 5.664, "c": 11.286}, "sites": [["Cu", "2a", 0, 0, 0], ["Cu", "4d", 0, 0.5, 0.25], ["Sb", "2b", 0, 0, 0.5], ["Se", "8i", 0.2343, 0.2343, 0.1337]], "relaxed_in": "r²SCAN", "starting_structure": "a measured one from the Crystallography Open Database"}, "values": {"band_gap_in_mTASK_in_eV": 0, "excess_of_the_least_direct_gap_over_the_band_gap_in_mTASK_in_eV": null}, "notes_on_the_results": {"notes": ["Band gap in mTASK, by VASP, on the structure that r²SCAN gave: none, as the valence and conduction bands overlap, by at least 0.47 eV. The valence bands' top is at Γ, and the conduction bands' bottom at a point near k = (0.49, 0.49, 0.07). The bands cross or nearly do, for instance at Γ. It was run without spin, as the ground state has no moments, so a gap that needs moments, as a Mott insulator's does, would be missed. Here k is in the reciprocal axes of the conventional cell.", "Band gap in r²SCAN itself, by our DFT code in the ground state: none, as the valence and conduction bands overlap, by at least 0.48 eV. The valence bands' top is at Γ, and the conduction bands' bottom at a point near k = (0.51, 0.49, 0.13). The bands cross or nearly do, for instance at Γ."]}, "run_times": {"this_calculation": ["VASP, mTASK ground state and band-edge search (8 atoms, 147 k-points): 8.9 min on 16 vCPUs (Intel Xeon)."]}}